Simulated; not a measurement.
{"formula": "CuMgV2O7", "space_group": "P2/c", "property": "orbital make-up of the electronic states", "method": {"name": "r²SCAN+U (U = 3 eV on Cu and 1 eV on V), with Löwdin's projections of the states", "program": "our DFT code", "known_error": "In our tests on eleven compounds of Cr to Ni, VASP's U, which acts on other orbitals than our DFT code's, gave the d states 1 to 9 points more of the valence edge, in one made the lowest empty state another band's, and moved the d states' centre up by up to 0.4 eV and the anion's p down by up to 0.6 in the five where those were compared, while another choice of orbitals often changes a share by 10 to 60% of itself."}, "notes": ["Our DFT code projects the states on free atoms' orbitals, made orthogonal by Löwdin's method, and our own script averages over energy, so counts and shares are approximate.", "A shell's centre is the mean energy of the middle 80% of its filled states, over all its element's atoms, and its marks are the means around their 10% and 90% points. Its count includes its share of the bonds, so a formally empty shell has one too.", "What a shell has below the lowest energy that is counted, as in the 2s bands of N, O and F, is left out, so its count can be short.", "Energies are from the valence-band top, and states are counted down to −12 eV. A shell may have gaps between its marks, so its centre is a mean and needn't be a level. Weight in a distant band can pull a mark far out, and the centre too.", "The U lowers the filled states of the shell that it acts on and raises the empty ones, so these figures depend on its size.", "The shares of the highest filled and the lowest empty state are means over any states that are degenerate with them. Those within 0.3 eV can differ, since a flatter band nearby can outweigh that state.", "The rest of the states lies in shells that aren't named, such as most elements' outer s, or in no orbital, as between the atoms. Most metals' empty p shells aren't projected on, so their neighbours' counts and shares take in part of that weight.", "The remaining notes are on the crystal's structure and ground state.", "In our tests on ten oxides and oxychlorides of divalent Cu, the gap in r²SCAN with a U missed measured ones by 0.4 eV on average, and was from 1.0 too narrow to 0.4 too wide.", "r²SCAN+U can choose the wrong magnetic order, or give one to a crystal that really has none."], "caution": "The crystal's structure or ground state is in some doubt; see the notes after the results.", "values": {"filled_shells": {"Cu 3d": {"electrons_per_atom": 9.1, "centre_eV": -3.0, "lower_mark_eV": -5.0, "upper_mark_eV": -0.9}, "V 3d": {"electrons_per_atom": 2.9, "centre_eV": -3.26, "lower_mark_eV": -4.6, "upper_mark_eV": -1.5}, "O 2p": {"electrons_per_atom": 4.9, "centre_eV": -2.29, "lower_mark_eV": -4.4, "upper_mark_eV": -0.5}}, "shares_within_0.3_eV_of_the_valence_band_top_percent": {"O 2p": 83, "Cu 3d": 12, "V 3d": 3, "the rest": 2}, "shares_within_0.3_eV_of_the_conduction_band_bottom_percent": {"Cu 3d": 57, "V 3d": 20, "O 2p": 18, "the rest": 5}, "shares_of_the_highest_filled_state_percent": {"O 2p": 79, "Cu 3d": 14, "V 3d": 5, "the rest": 3}, "shares_of_the_lowest_empty_state_percent": {"Cu 3d": 57, "V 3d": 22, "O 2p": 17, "the rest": 4}}, "structure": {"cell": {"a": 9.677, "b": 8.33, "c": 10.193, "beta": 96.56}, "sites": [["Cu", "2e", 0, 0.0617, 0.25], ["Cu", "4g", 0.296, 0.4292, 0.9088], ["Mg", "2e", 0, 0.428, 0.25], ["Mg", "4g", 0.3513, 0.0673, 0.9198], ["V", "4g", -0.0128, 0.2227, 0.5449], ["V", "4g", 0.3292, 0.284, 0.2096], ["V", "4g", 0.333, 0.2407, 0.624], ["O", "2f", 0.5, 0.3567, 0.25], ["O", "4g", -0.0457, 0.401, 0.6065], ["O", "4g", 0.0257, 0.2325, 0.1261], ["O", "4g", 0.1044, 0.076, 0.885], ["O", "4g", 0.1605, 0.1713, 0.5939], ["O", "4g", 0.2221, 0.4249, 0.2685], ["O", "4g", 0.3061, 0.2555, 0.0397], ["O", "4g", 0.3153, 0.1106, 0.2845], ["O", "4g", 0.3566, 0.2638, 0.7933], ["O", "4g", 0.3473, 0.4104, 0.5407], ["O", "4g", 0.4287, 0.0912, 0.5682]], "relaxed_in": "r²SCAN+U (U = 3 eV on Cu and 1 eV on V)", "starting_structure": "a calculated one from the Materials Project"}, "ground_state": {"method": "r²SCAN+U", "program": "our DFT code", "energy_above_hull_meV_per_atom": 10, "magnetic_order": "antiferromagnetic"}, "notes_on_the_results": {"notes": ["The remaining notes are on the crystal's structure and ground state.", "The crystal's relaxation moved far from the starting structure.", "The electrons with a U may settle in several states, and this is the lowest that a search found in this cell."]}, "run_times": {"this_property": ["Our DFT code, r²SCAN+U single point with density of states (66 atoms, 3×3×3 k-mesh, 252-point k-mesh for the density of states, spin-polarised): 45 min on 16 vCPUs (Intel Xeon)."]}}